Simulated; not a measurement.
{"property": "core-level binding energies and their shifts (XPS)", "surface": "hydroxylated monoclinic ZrO₂(-111), with 4.5 bridging OH per nm²", "species": "RuCpEt(CO)2 (dicarbonyl(cyclopentadienyl)(ethyl)ruthenium), adsorbed whole. 1 of its O is bonded to 1 Zr of the surface. It accepts 1 hydrogen bond.", "structure_from": "r²SCAN+rVV10 in our DFT code relaxed it, after a search with a learned potential. It's the lowest structure found in which the adsorbate stays whole, and its reactions, which may lead lower, weren't searched for. In that functional it lies at -1.01 eV from the clean slab and the free adsorbate.", "series": ["Core levels after adsorption of compounds of Ru on hydroxylated monoclinic ZrO₂(-111), with 4.5 bridging OH per nm², changing the ligands", "Core levels after adsorption of RuCpEt(CO)2 on hydroxylated crystalline oxides, changing the oxide"], "slab": "The slab was cut from the bulk crystal, with 3 trilayers, of which the lowest is held. Water was split on it, at places that were sought with the learned potential PET-MAD and ranked in r²SCAN+rVV10. Its back has the same ending, which is held too. Here its cell has 22 H, 80 O, 36 Zr, Ru and 9 C in all, on 1.33 nm², which makes 0.75 of the added species per nm². Every OH bridges two Zr, whereas half of those on the like face of HfO₂ are terminal, so the two differ in their sites as well as their cation.", "definition": "A binding energy is the energy that takes one electron out of that atom's core shell, with the other electrons relaxed and the nuclei held, as in the main line of an X-ray photoelectron spectrum (XPS). It counts from the clean face's vacuum level, with the substrate's own lines held where they are on the clean face, as spectra are aligned in practice. A measured spectrum counts from the sample's Fermi level, and so lies several eV lower, so it's the distances between the lines here, the substrate's included, that compare with one. A shift is this line less the other, so that a positive one is a higher binding energy. Its initial-state part is the change in the depth of the shell's Kohn–Sham level without a hole, and its final-state part is the rest, which is negative where the hole is better screened. Satellites, multiplets and vibrations are left out.", "method": "Plane-wave PAW DFT in VASP 6.6.1, in r²SCAN, HSE06 and PBEsol, all on that one structure, with a cutoff of 450 eV, real-space projectors, Gaussian smearing of 0.05 eV, the Γ point, and the Coulomb kernel cut off across the vacuum. The PAW files are H, O, Zr_sv, Ru and C. Each energy is the difference of two self-consistent total energies, with and without the hole (ΔSCF). The hole is spherical and has no spin, and the rest of the core is frozen. The runs have no spin. The electron leaves the slab. Our own classical correction turns the thin slab, with a hole in every cell, into a thick solid with one hole. It treats the hole as a charge in a layered dielectric (after Komsa and Pasquarello, Phys. Rev. Lett. 110, 095505, 2013), whose permittivity is the slab's own answer to a field in r²SCAN. With a hole the bands' fillings are held, with few or no empty bands, so VASP's warnings of too few bands and of their order are expected. The energy is minimised until a step gains under 3 meV, or for at most 16 steps (twice, if those still gain over 30), in PBEsol from the ground state's orbitals, and then in each other functional from the last one's. That aims at the state which grows out of the ground state, though where the hole pulls an empty level down, electrons can drift into it. Charges are Bader's, from critic2, and count the hole's own. They're only a rough guide to a shift, since a hole makes its atom's basin swell, and the border between two atoms of one element moves easily. So a species' gain of Bader electrons overstates what the hole draws from the slab, most of all where its atom is bonded to the surface. A bond here is a distance within about 0.4 Å of the sum of two covalent radii.", "scale": "The calculation gives only differences, so each functional is made to match one measured line of each element, which no shift depends on: Ru 3d5/2 at 280 eV from the Fermi level in ruthenium (as given by the X-Ray Data Booklet), with HSE06 made to match r²SCAN on RuCp2 gas instead; O 1s at 539.9 eV in H2O gas (as given by Ozaki et al., 2016); C 1s at 290.84 eV in CH4 gas (as given by Wang and Chong, 2025); Zr 3d5/2 at 178.8 eV from the Fermi level in zirconium (as given by the X-Ray Data Booklet), with HSE06 made to match r²SCAN on ZrCl4 gas instead. ", "known_errors": "Our lab check was on OH, water and small molecules on oxides, half of them on TiO₂. r²SCAN missed 14 measured shifts between two lines of one element in one sample by 0.30 eV on average, or 11% of their mean size (HSE06 by 0.31 eV and PBEsol by 0.29 eV), and by 1.1 at most, and had the right sign in 14 of the 14 of 0.2 eV or more. It missed 4 distances between lines of unlike elements by 0.34 eV on average, or 0.16% (HSE06 by 0.26 eV and PBEsol by 0.53 eV), and by 0.5 at most. That met our own marks. It had no case like this one, with such a species on this sort of substrate, so these values' errors may be larger. A transition metal's own line in a compound is less sure: r²SCAN missed 6 measured shifts of Ti, Cr, Fe and Co between gases by 0.45 eV on average, or 18% (HSE06 by 0.30 eV). The scale of Ru and Zr is set in a metallic crystal, and carries over to other materials less well. On such scales r²SCAN's binding energies of gases were off from measurements by -0.1 to +0.1 eV for Sn, -1.2 to -0.3 eV for Ti, -1.1 to -0.3 eV for Cr, +0.3 to +0.4 eV for Fe and +0.2 to +0.9 eV for Co (at most 0.3%), and no other element was tested. A distance between such a line and another element's has that error too, and shifts between like compounds should be surer. On the molecules by which we chose the PAW files, r²SCAN's shifts differed on average from those of all-electron PySCF, whose whole core relaxes, by 0.34 eV for Ru (5%; 3 molecules; 0.07 eV in the final-state part alone), 0.03 eV for O (2%; 8 molecules; 0.05 eV in the final-state part alone), 0.05 eV for C (1%; 10 molecules; 0.03 eV in the final-state part alone) and 0.05 eV for Zr (2%; 4 molecules; 0.05 eV in the final-state part alone). In tests on a few insulators and semiconductors, a line moved by 0.03 eV on average and 0.16 at most with the holes twice as far apart, at the same coverage (21 holes, in PBEsol); by 0.03 eV on average and 0.10 at most with a thicker slab (9 holes, in PBEsol); by 0.01 eV on average and 0.08 at most with a finer k-mesh (15 holes, in PBEsol); by 0.03 eV on average and 0.13 at most with a cutoff of 600 eV and exact projectors (9 holes, in r²SCAN). Between our thin slabs of one compound, the distance of the substrate's own lines from each other varies by up to about 0.4 eV (0.7 in SrTiO₃). No shift of a surface species from a free molecule was checked against measurements, and such a one also has the error of the face's vacuum level. The lines are for this coverage, and include the field of the species in the other cells. In three PBEsol tests outside metals, a quarter of the coverage moved a line by 0.14 to 0.37 eV, or 14 to 27% of the species' change to the vacuum level. A line also depends on its structure: bonds 0.02 Å shorter moved one molecule's Hf 4f by 0.22 eV.", "substrate": {"about": "Its own lines are of a hole on one atom near the clean slab's middle, which is only 5 Å under its outermost atoms, moved by their initial-state shifts to the mean of that element's atoms there.", "binding_energy_eV": {"Zr 3d5/2": {"r²SCAN": 186.1, "HSE06": 186.12, "PBEsol": 185.78}, "O 1s": {"r²SCAN": 534.66, "HSE06": 534.63, "PBEsol": 534.83}}, "standard_deviation_of_those_atoms'_levels_in_r²SCAN_eV": {"Zr": 0.05, "O": 0.22}, "electronic_permittivity_in_the_slab's_middle_in_r²SCAN": 5.0, "change_of_the_vacuum_level_from_the_clean_face's_in_r²SCAN_eV": -0.78}, "lines": [{"line": "Ru 3d5/2", "atom": "Ru1", "which_is": "Ru in RuCpEt(CO)2, bonded to 8 C", "atoms_like_it_with_itself": 1, "bond_lengths_ang": {"C": "1.83 to 2.29"}, "height_over_the_clean_face's_outermost_heavy_atom_ang": 2.7, "binding_energy_eV": {"r²SCAN": 287.09, "HSE06": 287.0, "PBEsol": 286.83}, "shifts": [{"from": "free RuCpEt(CO)2's Ru bonded to 8 C", "eV": {"r²SCAN": -0.18, "HSE06": -0.19, "PBEsol": -0.25}, "initial-state_part_in_r²SCAN_eV": 0.83, "final-state_part_in_r²SCAN_eV": -1.01}], "in_r²SCAN": {"bader_charge_without_and_with_the_hole_e": [0.76, 0.4], "species'_gain_of_bader_electrons_with_the_hole": 0.09, "correction_for_the_hole's_images_already_included_eV": 2.92}}, {"line": "O 1s", "atom": "O2", "which_is": "O in RuCpEt(CO)2, bonded to C, and to Zr of the surface", "atoms_like_it_with_itself": 1, "bond_lengths_ang": {"C": [1.16], "surface Zr": [2.59]}, "height_over_the_clean_face's_outermost_heavy_atom_ang": 1.3, "binding_energy_eV": {"r²SCAN": 538.55, "HSE06": 538.58, "PBEsol": 538.52}, "shifts": [{"from": "the substrate's own line", "eV": {"r²SCAN": 3.89, "HSE06": 3.95, "PBEsol": 3.69}, "initial-state_part_in_r²SCAN_eV": 3.08, "final-state_part_in_r²SCAN_eV": 0.81}, {"from": "free RuCpEt(CO)2's O bonded to C", "eV": {"r²SCAN": -0.25, "HSE06": -0.29, "PBEsol": -0.3}, "initial-state_part_in_r²SCAN_eV": 0.83, "final-state_part_in_r²SCAN_eV": -1.08}], "in_r²SCAN": {"bader_charge_without_and_with_the_hole_e": [-1.21, -0.73], "species'_gain_of_bader_electrons_with_the_hole": 0.09, "correction_for_the_hole's_images_already_included_eV": 2.86}}, {"line": "C 1s", "atom": "C3", "which_is": "C in RuCpEt(CO)2, bonded to O and Ru", "atoms_like_it_with_itself": 2, "bond_lengths_ang": {"O": [1.16], "Ru": [1.84]}, "height_over_the_clean_face's_outermost_heavy_atom_ang": 1.6, "binding_energy_eV": {"r²SCAN": 292.41, "HSE06": 292.84, "PBEsol": 292.34}, "shifts": [{"from": "free RuCpEt(CO)2's C bonded to O and Ru", "eV": {"r²SCAN": -0.28, "HSE06": -0.28, "PBEsol": -0.34}, "initial-state_part_in_r²SCAN_eV": 0.86, "final-state_part_in_r²SCAN_eV": -1.14}], "in_r²SCAN": {"bader_charge_without_and_with_the_hole_e": [0.95, 0.36], "species'_gain_of_bader_electrons_with_the_hole": 0.11, "correction_for_the_hole's_images_already_included_eV": 2.88}}, {"line": "O 1s", "atom": "O4", "which_is": "O in RuCpEt(CO)2, bonded to C", "atoms_like_it_with_itself": 1, "bond_lengths_ang": {"C": [1.16]}, "hydrogen_bonds": ["accepted from O, 1.92 Å from the H"], "height_over_the_clean_face's_outermost_heavy_atom_ang": 1.0, "binding_energy_eV": {"r²SCAN": 538.51, "HSE06": 538.55, "PBEsol": 538.48}, "shifts": [{"from": "the substrate's own line", "eV": {"r²SCAN": 3.85, "HSE06": 3.92, "PBEsol": 3.65}, "initial-state_part_in_r²SCAN_eV": 3.06, "final-state_part_in_r²SCAN_eV": 0.79}, {"from": "free RuCpEt(CO)2's O bonded to C", "eV": {"r²SCAN": -0.27, "HSE06": -0.3, "PBEsol": -0.32}, "initial-state_part_in_r²SCAN_eV": 0.83, "final-state_part_in_r²SCAN_eV": -1.1}], "in_r²SCAN": {"bader_charge_without_and_with_the_hole_e": [-1.19, -0.73], "species'_gain_of_bader_electrons_with_the_hole": 0.09, "correction_for_the_hole's_images_already_included_eV": 2.84}}, {"line": "C 1s", "atom": "C5", "which_is": "C in RuCpEt(CO)2, bonded to H, 2 C and Ru", "atoms_like_it_with_itself": 5, "bond_lengths_ang": {"H": [1.08], "C": [1.42, 1.43], "Ru": [2.27]}, "height_over_the_clean_face's_outermost_heavy_atom_ang": 4.0, "binding_energy_eV": {"r²SCAN": 290.37, "HSE06": 290.41, "PBEsol": 290.44}, "shifts": [{"from": "free RuCpEt(CO)2's C bonded to H, 2 C and Ru", "eV": {"r²SCAN": -0.38, "HSE06": -0.41, "PBEsol": -0.42}, "initial-state_part_in_r²SCAN_eV": 0.49, "final-state_part_in_r²SCAN_eV": -0.87}], "in_r²SCAN": {"bader_charge_without_and_with_the_hole_e": [-0.21, -1.23], "species'_gain_of_bader_electrons_with_the_hole": 0.08, "range_of_the_like_atoms'_initial-state_shifts_from_this_one_eV": [-0.2, 0.14], "correction_for_the_hole's_images_already_included_eV": 3.01}}, {"line": "C 1s", "atom": "C6", "which_is": "C in RuCpEt(CO)2, bonded to 2 H, C and Ru", "atoms_like_it_with_itself": 1, "bond_lengths_ang": {"H": [1.09, 1.09], "C": [1.52], "Ru": [2.16]}, "height_over_the_clean_face's_outermost_heavy_atom_ang": 4.0, "binding_energy_eV": {"r²SCAN": 289.3, "HSE06": 289.28, "PBEsol": 289.41}, "shifts": [{"from": "free RuCpEt(CO)2's C bonded to 2 H, C and Ru", "eV": {"r²SCAN": -0.13, "HSE06": -0.14, "PBEsol": -0.19}, "initial-state_part_in_r²SCAN_eV": 0.72, "final-state_part_in_r²SCAN_eV": -0.85}], "in_r²SCAN": {"bader_charge_without_and_with_the_hole_e": [-0.06, -1.03], "species'_gain_of_bader_electrons_with_the_hole": 0.07, "correction_for_the_hole's_images_already_included_eV": 3.05}}, {"line": "C 1s", "atom": "C7", "which_is": "C in RuCpEt(CO)2, bonded to 3 H and C", "atoms_like_it_with_itself": 1, "bond_lengths_ang": {"H": [1.09, 1.09, 1.1], "C": [1.52]}, "height_over_the_clean_face's_outermost_heavy_atom_ang": 3.4, "binding_energy_eV": {"r²SCAN": 289.84, "HSE06": 289.82, "PBEsol": 289.82}, "shifts": [{"from": "free RuCpEt(CO)2's C bonded to 3 H and C", "eV": {"r²SCAN": -0.29, "HSE06": -0.28, "PBEsol": -0.34}, "initial-state_part_in_r²SCAN_eV": 0.5, "final-state_part_in_r²SCAN_eV": -0.79}], "in_r²SCAN": {"bader_charge_without_and_with_the_hole_e": [0.03, -1.06], "species'_gain_of_bader_electrons_with_the_hole": 0.06, "correction_for_the_hole's_images_already_included_eV": 3.02}}, {"line": "Zr 3d5/2", "atom": "Zr8", "which_is": "surface Zr bonded to 7 O, and to O of the species", "atoms_like_it_with_itself": 1, "bond_lengths_ang": {"O": "2.09 to 2.44", "species O": [2.59]}, "height_over_the_clean_face's_outermost_heavy_atom_ang": -1.2, "binding_energy_eV": {"r²SCAN": 186.61, "HSE06": 186.67, "PBEsol": 186.25}, "shifts": [{"from": "the substrate's own line", "eV": {"r²SCAN": 0.5, "HSE06": 0.55, "PBEsol": 0.47}, "initial-state_part_in_r²SCAN_eV": 0.5, "final-state_part_in_r²SCAN_eV": 0.0}], "in_r²SCAN": {"bader_charge_without_and_with_the_hole_e": [2.7, 2.73], "correction_for_the_hole's_images_already_included_eV": 2.43}}], "agreement_of_the_functionals": {"shifts_whose_sign_they_agree_on": 10, "shifts_whose_sign_they_disagree_on": 0, "their_mean_span": "0.10 eV, or 10% of the shifts' mean size"}, "clean_face's_top_atoms'_binding_energies_in_r²SCAN_eV": ["O bonded to H and 2 Zr, 0.0 Å deep: 535.68", "O bonded to H and 2 Zr, 0.3 Å deep: 536.22", "Zr bonded to 7 O, 1.2 Å deep: 186.55", "O bonded to 3 Zr, 1.2 Å deep: 534.07", "Zr bonded to 6 O, 1.7 Å deep: 185.88", "O bonded to 4 Zr, 2.6 Å deep: 534.58", "Zr bonded to 7 O, 2.0 Å deep: 186.24", "O bonded to 3 Zr, 1.8 Å deep: 534.34", "O bonded to 3 Zr, 2.8 Å deep: 534.17"], "structure": {"about": "In Å, with z along the outward normal. The atoms with lines are numbered, and the rest of the species and the slab's nearest atoms follow.", "cell_ang": [[11.97, 0.0, 0.0], [-4.981, 11.115, 0.0], [0.0, 0.0, 26.0]], "atoms": ["Ru1 0.00 0.00 0.00", "O2 -0.01 -2.68 -1.33", "C3 -1.37 0.67 -1.03", "O4 -2.25 1.12 -1.63", "C5 1.81 -0.09 1.38", "C6 -1.54 -0.71 1.34", "C7 -2.66 -1.56 0.77", "Zr8 -0.24 -3.26 -3.84", "C 0.88 1.94 0.83", "C 1.70 1.52 -0.27", "C 2.27 0.27 0.07", "C 0.96 0.95 1.84", "H 0.31 2.85 0.87", "H 1.83 2.05 -1.20", "H 2.93 -0.31 -0.56", "H 2.08 -0.98 1.93", "H 0.44 0.97 2.79", "H -3.38 -1.83 1.54", "H -2.28 -2.49 0.34", "H -3.21 -1.04 -0.02", "H -1.00 -1.26 2.11", "H -1.95 0.19 1.81", "C -0.04 -1.63 -0.83", "H -3.66 0.08 -2.42", "O 0.87 -3.96 -5.47", "O 2.19 3.24 -2.92", "O -1.86 -3.13 -5.28", "O -1.03 -5.26 -3.83", "O -1.22 -1.32 -3.58", "O 1.55 -4.27 -2.95", "H 3.72 0.88 -2.31", "O 1.31 -1.58 -3.82", "O 4.13 0.07 -2.64", "O -2.34 -3.65 -2.66", "H 2.70 3.97 -2.53", "H 2.02 -3.68 -2.36", "H -2.82 -2.91 -2.27", "O -4.18 -0.55 -2.93", "O -1.51 3.81 -2.65", "Zr -2.43 2.70 -4.33", "O -0.34 2.15 -3.88", "O -4.36 2.11 -3.82", "Zr -3.11 -4.69 -4.37", "O -2.09 0.68 -4.98", "O 2.06 0.82 -4.38", "Zr 2.64 -5.01 -4.67", "Zr 0.06 0.18 -4.29"]}, "run_times": ["the ground state of a slab in VASP, in PBEsol and then r²SCAN and then HSE06, with its answer to a field (148 atoms): 4,107 s on 16 vCPUs (AMD EPYC).", "a core hole of a slab in VASP, in PBEsol and then r²SCAN and then HSE06, 8 runs (148 atoms): 1,825 to 3,120 s each on 16 vCPUs (AMD EPYC, Intel Xeon)."]}